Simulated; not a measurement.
{"material": "amorphous Si₅₂Y₁₉Ti₁₅Al₁₄ oxide", "family": "silicate glasses and oxynitrides", "design": {"base": "Si", "second": "Y", "second_percent": 19, "third": "Ti", "third_percent": 15, "fourth": "Al", "fourth_percent": 14, "nitrogen": 0}, "nominal_atomic_percent": {"Al": 4.94, "O": 64.73, "Si": 18.34, "Ti": 5.29, "Y": 6.7}, "method": "One cell of this glass, which learned potentials quenched from the melt and DFT then relaxed. One cell's values scatter about the glass's. Springs kept the hot anions from pairing. So fast a quench leaves more disorder than a real glass has, and the composition may really crystallise or unmix. VASP then calculated the cells in r²SCAN+rVV10 at one k-point, without spin. A cell counts as relaxed if no force is over 0.15 eV/Å. A learned potential proposes how the ions follow a strain or a field, and directions in which it slides are pinned. That can leave one cell's modulus a fifth too high. The moduli are Voigt's averages, an upper bound. Neighbours are counted within 1.32 times the cation's usual distance to its three nearest anions, and their means are over the cations. The mean bond length averages each kind of bond's median. The formation energy is from the elements' crystals and molecules, whose runs had their own cutoff and k-meshes, with no correction. The electrons' responses are plain r²SCAN's. The spectrum is of independent electrons on a finer mesh, with the empty bands raised by HSE06's shift. Tauc's line is fitted where α is 30,000 to 200,000 per cm, and no gap is given where it ends well below the cells' lowest transitions. The index is at 633 nm, from ε∞ in a finite field, with that spectrum's dispersion.", "check_against_measurements": {"summary": "Against measurements on dense films and bulk glasses of oxides and oxynitrides, this method's mean error, and its root-mean-square error in a change, were: density 1% low and 5% (45 cases); Young's modulus 18% low and 21% (29 cases); index 1% high and 3% (34 cases); dielectric constant κ 3% low and 37% (76 cases); Tauc gap 13% low and 23% (31 cases, and 1 with no value). Over amorphous materials of all sorts, they were 1% high and 2% for 50 bond lengths, and 1% high and 13% for 53 coordination numbers. No formation energy or thermal conductivity was compared.", "properties": {"density": {"bar": "met", "least_change_taken_as_resolved": "12%"}, "Young's modulus": {"bar": "missed, with an error in a change of 21% (23% among films), against a bar of 11% and 64% for predicting no change", "least_change_taken_as_resolved": "26%"}, "refractive index": {"bar": "missed, with an error in a change of 4.1% among films, against a bar of 3.5% and 19% for predicting no change", "least_change_taken_as_resolved": "7%"}, "dielectric constant κ": {"bar": "missed, with an error in a change of 37% (45% among films), against a bar of 15% and 90% for predicting no change", "least_change_taken_as_resolved": "45%"}, "Tauc gap": {"bar": "missed, with an error in a change of 23%, against a bar of 9% and 39% for predicting no change", "least_change_taken_as_resolved": "26%"}, "mean bond length": {"bar": "missed, with an error in a change of 2.7% among films, against a bar of 2% and 22% for predicting no change", "least_change_taken_as_resolved": "4%"}, "mean coordination number": {"bar": "missed, with an error in a change of 13% (15% among films), against a bar of 10% and 69% for predicting no change", "least_change_taken_as_resolved": "17%"}}}, "atoms_in_the_cell": {"Al": 5, "O": 66, "Si": 19, "Ti": 5, "Y": 7}, "density_g_per_cm3": 3.13, "youngs_modulus_gpa": 83.876, "mean_coordination": 4.639, "mean_bond_length_angstrom": 1.884, "formation_energy_ev_per_atom": -3.217, "static_dielectric_constant": 8.858, "refractive_index": 1.696, "tauc_gap_ev": 4.829, "bulk_modulus_gpa": 69.25, "shear_modulus_gpa": 32.306, "electronic_dielectric_constant": 2.814, "hse06_gap_between_levels_at_gamma_ev": 4.833, "failures": [], "structure_from_the_learned_potential": {"cubic_cell_side_angstrom": 11.139, "positions_angstrom": {"Al": [[5.28, 5.136, 6.092], [6.512, 5.454, 11.125], [4.152, 1.114, 2.754], [3.153, 8.65, 3.084], [4.066, 7.137, 0.557]], "O": [[1.491, 9.736, 5.859], [4.276, 5.758, 7.346], [7.831, 9.17, 7.392], [9.36, 8.167, 1.235], [9.188, 4.854, 2.582], [5.497, 9.371, 8.566], [5.155, 10.917, 2.351], [7.103, 4.148, 1.142], [0.432, 2.612, 3.585], [2.729, 1.439, 1.774], [4.613, 4.018, 4.927], [3.116, 9.724, 9.757], [3.337, 1.222, 9.464], [3.606, 1.142, 4.45], [4.099, 2.207, 7.108], [1.346, 0.167, 8.427], [4.974, 5.663, 0.68], [6.427, 4.26, 7.122], [8.502, 7.455, 4.672], [3.63, 4.183, 9.583], [4.834, 2.756, 2.727], [6.463, 8.667, 3.938], [10.641, 8.816, 4.156], [8.388, 8.746, 9.814], [3.315, 8.412, 7.417], [6.296, 4.717, 9.574], [7.123, 1.58, 1.705], [8.664, 4.646, 8.397], [2.085, 7.278, 3.171], [9.675, 7.103, 8.278], [3.683, 8.973, 4.724], [1.349, 1.632, 6.282], [7.026, 3.904, 3.788], [9.443, 1.64, 2.649], [2.541, 4.563, 2.706], [5.137, 2.583, 0.13], [10.314, 9.552, 6.554], [6.862, 9.004, 0.742], [10.33, 0.474, 4.901], [0.314, 5.686, 2.118], [2.531, 6.317, 0.765], [1.457, 0.031, 11.125], [4.082, 7.411, 9.821], [7.133, 6.782, 8.171], [7.718, 6.622, 11.069], [1.298, 3.698, 0.194], [6.046, 6.417, 5.271], [6.211, 10.718, 6.224], [1.735, 6.078, 8.101], [10.298, 2.632, 10.605], [1.916, 4.852, 5.713], [7.392, 2.423, 10.28], [7.948, 10.535, 2.939], [7.08, 6.325, 2.799], [0.708, 7.244, 5.928], [3.62, 10.827, 6.747], [1.194, 2.958, 8.721], [10.761, 5.137, 6.953], [6.934, 0.449, 8.606], [0.4, 0.278, 2.437], [9.94, 0.87, 7.707], [2.495, 9.986, 2.207], [6.103, 1.815, 4.938], [4.49, 8.239, 1.899], [10.888, 5.012, 9.626], [8.926, 0.101, 0.482]], "Si": [[5.664, 3.097, 4.086], [4.034, 8.775, 8.834], [6.681, 2.582, 0.56], [6.587, 10.276, 7.74], [2.316, 11.12, 9.758], [8.155, 8.156, 0.197], [0.22, 8.73, 5.59], [1.89, 5.995, 2.237], [3.091, 9.432, 6.13], [1.767, 0.11, 1.595], [10.774, 1.195, 3.528], [8.4, 0.564, 1.902], [6.967, 7.149, 4.243], [7.614, 4.8, 2.62], [10.033, 5.5, 8.339], [1.066, 5.817, 6.632], [7.145, 5.147, 8.257], [8.279, 7.933, 8.414], [0.373, 3.537, 9.999]], "Ti": [[6.088, 9.448, 2.297], [2.286, 1.807, 7.829], [3.373, 5.777, 8.797], [0.014, 0.228, 6.716], [4.758, 0.905, 5.883]], "Y": [[10.777, 3.585, 1.715], [8.531, 9.727, 4.99], [9.985, 7.105, 2.914], [2.392, 3.221, 4.538], [8.928, 1.02, 9.704], [5.335, 2.593, 9.038], [3.435, 3.85, 0.756]]}}, "structure_relaxed_by_dft": {"cubic_cell_side_angstrom": 11.112, "positions_angstrom": {"Al": [[5.259, 5.124, 6.084], [6.509, 5.439, 11.092], [4.135, 1.106, 2.74], [3.141, 8.634, 3.077], [4.073, 7.122, 0.555]], "O": [[1.494, 9.719, 5.861], [4.265, 5.733, 7.347], [7.824, 9.155, 7.37], [9.344, 8.17, 1.25], [9.165, 4.888, 2.572], [5.499, 9.329, 8.544], [5.134, 10.892, 2.32], [7.085, 4.135, 1.139], [0.423, 2.613, 3.583], [2.703, 1.45, 1.78], [4.61, 4.003, 4.916], [3.111, 9.699, 9.731], [3.323, 1.218, 9.427], [3.595, 1.127, 4.436], [4.091, 2.206, 7.078], [1.336, 0.161, 8.393], [4.969, 5.644, 0.672], [6.415, 4.242, 7.092], [8.481, 7.437, 4.629], [3.614, 4.141, 9.55], [4.826, 2.745, 2.717], [6.424, 8.652, 3.937], [10.613, 8.836, 4.168], [8.389, 8.732, 9.793], [3.311, 8.378, 7.399], [6.272, 4.706, 9.546], [7.092, 1.573, 1.716], [8.643, 4.626, 8.384], [2.044, 7.277, 3.159], [9.668, 7.084, 8.251], [3.677, 8.956, 4.711], [1.355, 1.619, 6.258], [7.031, 3.882, 3.781], [9.403, 1.636, 2.65], [2.554, 4.565, 2.703], [5.118, 2.556, 0.126], [10.292, 9.539, 6.577], [6.831, 8.963, 0.728], [10.287, 0.469, 4.897], [0.319, 5.664, 2.074], [2.532, 6.315, 0.748], [1.443, 0.039, 11.093], [4.094, 7.391, 9.805], [7.122, 6.768, 8.148], [7.726, 6.598, 11.04], [1.3, 3.68, 0.196], [6.029, 6.408, 5.277], [6.205, 10.668, 6.179], [1.733, 6.062, 8.099], [10.272, 2.615, 10.587], [1.93, 4.851, 5.693], [7.381, 2.417, 10.259], [7.911, 10.497, 2.93], [6.99, 6.302, 2.783], [0.689, 7.221, 5.919], [3.627, 10.799, 6.751], [1.179, 2.957, 8.684], [10.748, 5.093, 6.95], [6.893, 0.462, 8.56], [0.38, 0.274, 2.437], [9.91, 0.913, 7.685], [2.482, 9.966, 2.199], [6.097, 1.789, 4.912], [4.474, 8.212, 1.905], [10.857, 5.004, 9.627], [8.895, 0.092, 0.48]], "Si": [[5.663, 3.085, 4.073], [4.032, 8.742, 8.816], [6.662, 2.572, 0.564], [6.568, 10.244, 7.708], [2.302, 11.09, 9.724], [8.147, 8.138, 0.201], [0.218, 8.719, 5.603], [1.891, 5.985, 2.218], [3.092, 9.408, 6.123], [1.746, 0.116, 1.589], [10.733, 1.197, 3.53], [8.368, 0.558, 1.899], [6.936, 7.132, 4.226], [7.591, 4.8, 2.613], [10.012, 5.478, 8.329], [1.072, 5.797, 6.627], [7.127, 5.131, 8.233], [8.273, 7.916, 8.391], [0.371, 3.523, 9.977]], "Ti": [[6.077, 9.427, 2.291], [2.291, 1.819, 7.8], [3.368, 5.75, 8.806], [0.01, 0.244, 6.711], [4.758, 0.893, 5.863]], "Y": [[10.731, 3.589, 1.705], [8.493, 9.719, 4.982], [10.037, 7.127, 2.911], [2.389, 3.21, 4.517], [8.902, 1.016, 9.675], [5.333, 2.573, 9.007], [3.43, 3.823, 0.751]]}}, "run_times": ["melt and quench on the learned potential PET-MAD-S 1.6 (with VASP's single points, to correct its pressure), 6 runs (97 to 102 atoms): 8,826 to 9,874 s each on 4 vCPUs (AMD EPYC).", "r²SCAN+rVV10 relaxation in VASP, 6 runs (97 to 102 atoms): 362 to 1,295 s each on 16 vCPUs (AMD EPYC, Intel Xeon).", "r²SCAN response to a field in VASP, 4 runs (99 to 102 atoms): 1,465 to 2,212 s each on 16 vCPUs (AMD EPYC).", "r²SCAN response to a field in VASP (again, by damped steps, as the Born charges had missed their sum rule), 2 runs (99 to 102 atoms): 2,750 to 3,376 s each on 16 vCPUs (AMD EPYC).", "r²SCAN+rVV10 force constants in VASP, 4 runs (99 to 102 atoms): 496 to 1,151 s each on 16 vCPUs (AMD EPYC, Intel Xeon).", "r²SCAN+rVV10 elastic constants in VASP, 6 runs (97 to 102 atoms): 909 to 2,696 s each on 16 vCPUs (AMD EPYC, Intel Xeon).", "HSE06 levels in VASP, 4 runs (99 to 102 atoms): 145 to 274 s each on 16 vCPUs (AMD EPYC, Intel Xeon).", "r²SCAN optical spectrum in VASP, 4 runs (99 to 102 atoms): 454 to 753 s each on 16 vCPUs (AMD EPYC, Intel Xeon)."]}